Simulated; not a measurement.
{"formula": "Cs2HgCl4", "space_group": "Pnma", "property": "relaxed structure and ground state", "method": {"name": "PBE0", "program": "dft", "in_general": "The crystal is relaxed with density functional theory in a plane-wave PAW code, using PBE0, a hybrid functional with a quarter of exact exchange, with spin. DFT starts from a learned potential's guess (PET-MAD or PET-OMat) where that lies near the starting structure, and from the starting structure too where the guess goes far. A few collinear magnetic orders are tried wherever a moment survives, and the relaxation keeps the starting symmetry unless such an order lowers it. All this is at 0 K, for perfectly ordered crystals, without zero-point energy, spin–orbit coupling, a Hubbard U or long-range dispersion forces. Here r²SCAN relaxes each crystal first and searches its magnetic orders. PBE0 then relaxes it again on a coarser k-mesh, and its energy is corrected to the usual mesh by the change that r²SCAN shows between the two. In HSE06, where we tested it, that leaves an error of about 2 meV per atom in an insulator, and up to 20 in a metal. Where both functionals give a crystal no moments and a gap of over 0.15 eV, and r²SCAN shows that the coarser mesh displaces its structure, that is corrected in the same way."}, "values": {"volume_Å3_per_atom": 38.6, "density_g_per_cm3": 3.74, "formation_energy_eV_per_atom": -1.577, "band_gap_eV": 5.17, "least_direct_gap_eV": 5.17, "magnetic_order": "none"}, "structure": {"cell": {"a": 9.947, "b": 7.738, "c": 14.039}, "sites": [["Cs", "4c", 0.0161, 0.25, 0.1829], ["Cs", "4c", 0.3834, 0.25, 0.9335], ["Hg", "4c", 0.2878, 0.25, 0.5746], ["Cl", "4c", 0.0338, 0.25, 0.9233], ["Cl", "4c", 0.1831, 0.25, 0.4089], ["Cl", "8d", 0.1761, 0.5082, 0.6482]], "relaxed_in": "PBE0", "starting_structure": "a calculated one from the Materials Project", "before_relaxation": {"space_group": "Pnma", "cell": {"a": 9.948, "b": 7.573, "c": 13.672}, "sites": [["Cs", "4c", 0.0157, 0.25, 0.1773], ["Cs", "4c", 0.3851, 0.25, 0.9252], ["Hg", "4c", 0.2881, 0.25, 0.5756], ["Cl", "4c", 0.0354, 0.25, 0.9144], ["Cl", "4c", 0.1788, 0.25, 0.4069], ["Cl", "8d", 0.1754, 0.5139, 0.6519]]}}, "notes_on_the_results": {"notes": ["Relaxed Cs₂HgCl₄: space group Pnma, 28 atoms in the primitive cell, 38.60 Å³ per atom, 3.74 g/cm³", "Neighbours: Cs1 has 9 Cl (7 at 3.56 to 3.65 and 2 at 4.18 Å). Cs2 has 8 Cl at 3.48 to 3.94 Å. Hg has 4 Cl (1 at 2.45, 2 at 2.51 and 1 at 2.55 Å) [HgCl₄ tetrahedron, angles 101 to 116°]. Cl1 has 1 Hg at 2.45 Å and 4 Cs (1 at 3.48, 1 at 3.65 and 2 at 4.18 Å). Cl2 has 1 Hg at 2.55 Å and 5 Cs at 3.56 to 3.94 Å. Cl3 has 1 Hg at 2.51 Å and 4 Cs at 3.57 to 3.71 Å.", "Formation energy: −1.577 eV per atom, from bcc Cs (space group Im-3m), bcc Hg (space group Im-3m; PBE0 puts this form 18 meV per atom lower than α-Hg) and Cl₂ molecules.", "Magnetism: no moments.", "r²SCAN had relaxed the crystal to 36.67 Å³ per atom.", "Band gap (PBE0): 5.17 eV, direct, at Γ. On this structure r²SCAN's gap is 3.59 eV, and direct."]}, "run_times": {"this_calculation": ["The learned potential PET-MAD, first guess at the structure, which DFT may not use (28 atoms): 12 s on 4 vCPUs (AMD EPYC).", "r²SCAN single point, 2 runs (28 atoms): 17 s (4 k-points) and 66 s (12 k-points, spin-polarised) on 4 vCPUs (Intel Xeon).", "r²SCAN single point (28 atoms, 36 k-points): 14 s on 16 vCPUs (AMD EPYC).", "r²SCAN relaxation, 2 runs (28 atoms): 16 s (12 k-points, 7 steps) and 17 s (54 k-points, 2 steps) on 16 vCPUs (AMD EPYC).", "PBE0 relaxation (28 atoms, 4 k-points, 5 steps): 90 s on 16 vCPUs (Intel Xeon).", "r²SCAN single point with band energies, 2 runs (28 atoms, 12 k-points): 7 s (bands at 4 k-points) and 15 s (bands at 28 k-points) on 16 vCPUs (AMD EPYC).", "PBE0 single point (28 atoms, 4 k-points): 13 s on 32 vCPUs (AMD EPYC).", "Together these used 56 vCPU-minutes."]}}